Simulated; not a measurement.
{"formula": "C13H6O4S5", "space_group": "Cm", "property": "refractive index and optical absorption", "method": {"name": "r²SCAN+rVV10 by independent particles, moved to HSE06's gap, without excitons, local fields, phonons or spin–orbit coupling", "program": "dft", "known_error": "In our tests on three crystals of molecules or rare-gas atoms the refractive index was 6 to 9% too high, partly because their relaxed cells are denser than the measured ones."}, "notes": ["Local fields, which are strong in a molecule or a molecular ion, would lower the index most along its bonds, and can halve the birefringence, though they hardly changed a carbonate's.", "The onsets rest on HSE06's gap, which is too narrow in such crystals, and leave out excitons, which lower a real edge and so take back much of that error, or reverse it. In our two tests, that gap lay 0.3 and 0.4 eV above the measured edge of absorption.", "Coordinates of k are in the reciprocal axes of the conventional cell.", "The remaining notes are on the crystal's structure and ground state.", "In a crystal of molecules, the gap in r²SCAN+rVV10 was typically 35 to 45% narrower than by G₀W₀ in our tests."], "structure": {"cell": {"a": 7.026, "b": 24.541, "c": 4.756, "beta": 118.02}, "sites": [["C", "2a", 0, 0, 0], ["C", "4b", 0.0096, 0.3425, 0.8333], ["C", "4b", 0.1401, 0.373, 0.1187], ["C", "4b", 0.2114, 0.4721, 0.4319], ["C", "4b", 0.2728, 0.1913, 0.3628], ["C", "4b", 0.3258, 0.1447, 0.5588], ["C", "4b", 0.4261, 0.2295, 0.5298], ["H", "4b", 0.1374, 0.1964, 0.129], ["H", "4b", 0.2416, 0.1061, 0.504], ["H", "4b", 0.4485, 0.2712, 0.479], ["O", "4b", 0.072, 0.2903, 0.8159], ["O", "4b", 0.3115, 0.3583, 0.3367], ["S", "2a", 0.1887, 0, 0.3759], ["S", "4b", 0.0092, 0.4363, 0.1177], ["S", "4b", 0.3987, 0.4411, 0.7824]], "relaxed_in": "r²SCAN+rVV10", "starting_structure": "a measured one from the Crystallography Open Database"}, "values": {"refractive_index_at_long_wavelengths": 2.05, "electronic_permittivity": 4.21, "refractive_index_at_589_nm": 2.21, "refractive_index_at_589_nm_by_polarisation": {"at 18° from a": 1.73, "along b": 2.35, "at 46° from c": 2.49}, "birefringence_at_long_wavelengths": 0.594, "birefringence_at_589_nm": 0.758, "abbe_number": 5.8, "onset_of_direct_absorption_at_1_per_μm_eV": 2.82, "onset_above_band_gap_eV": 0.02, "onset_of_direct_absorption_at_10_per_μm_eV": 2.87, "direct_absorption_at_589_nm_per_μm": 0, "efficiency_of_an_ideal_solar_cell_0.5_μm_thick_by_direct_absorption_percent": 6.8}, "ground_state": {"method": "r²SCAN+rVV10", "program": "dft", "energy_above_hull_meV_per_atom": 331, "magnetic_order": "none"}, "notes_on_the_results": {"notes": ["Every transition is moved up by 0.67 eV, which makes the least direct gap 2.82 eV, as in HSE06. That is also its band gap, to within 0.02 eV.", "The transition across r²SCAN+rVV10's least direct gap, at a point near k = (0.5, 1, −0.35), is weak: its Kane energy 2|p|²/m is 0.52 eV, as a mean over polarisations. The first transition at that point whose mean Kane energy is 1 eV or more lies 1.32 eV higher. But absorption is strong just above that gap, so the transition across the least direct gap doesn't describe the edge.", "Some polarisation reaches 1 per μm at 2.82 eV, and at 2.91 eV all of them do, a spread of 0.09 eV. The first polarisation lies at 39° from c and the last along b, 90° apart.", "Up to 10 eV, the mean ε₂, smoothed by 0.1 eV, has 5 peaks, of which the lowest in energy and the most prominent are 3.5 at 3.1 eV, 5.2 at 4.2 eV, 3.5 at 5.9 eV and 2.9 at 8.2 eV.", "Sunlight (AM1.5G) offers 3.1 mA/cm² above the band gap of 2.80 eV, of which a film 500 nm thick on a mirror, with no reflection at its front, absorbs 3.0. With only the radiative loss of a perfect absorber with that gap, a film's efficiency would be 6.8%.", "The remaining notes are on the crystal's structure and ground state.", "Its volume ends 6% smaller than in the measured structure from which it began. The calculation leaves out thermal and zero-point expansion."]}, "run_times": {"this_property": ["HSE06 single point with band energies (28 atoms, 30 k-points, bands at 8 k-points): 34 s on 16 vCPUs (AMD EPYC).", "r²SCAN+rVV10 single point with independent-particle optics (28 atoms, 48 k-points, 136 bands, k·p interpolation between the k-points): 31 s on 16 vCPUs (AMD EPYC).", "r²SCAN+rVV10 single point with independent-particle optics (28 atoms, 48 k-points, 1 k-point for the optics, 39 empty bands): 20 s on 16 vCPUs (AMD EPYC).", "Together these used 23 vCPU-minutes."]}}